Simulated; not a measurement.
{"formula": "V3O7", "space_group": "P2_1", "property": "electric field gradients and quadrupole couplings", "method": {"name": "r²SCAN+U (U = 1 eV on V)", "program": "dft", "known_error": "In our tests on 74 crystals, none a known magnet or with a U, 83 quadrupole couplings lay typically 10% from the measured ones, but small ones can be far off, and in four salts with nearly degenerate d orbitals Fe's Mössbauer splittings were mostly 1.6 to 3 times too large."}, "notes": ["The gradients are for atoms at rest. Vzz is the tensor's principal value of largest size. A coupling is the size of eQVzz/h, for the isotope's tabulated quadrupole moment Q (Stone, IAEA, INDC(NDS)-0833, 2021). A site's number counts its element's sites in the structure's order.", "The gradients are those of the magnetic state, whose order, uneven filling of the orbitals or slight distortion can give a site a gradient or an asymmetry that the structure's symmetry forbids. Where it makes a site's atoms differ, the largest is given. An NQR line leaves out the hyperfine field of that order, which would split it.", "The remaining notes are on the crystal's structure and ground state.", "r²SCAN+U can choose the wrong magnetic order, or give one to a crystal that really has none.", "A U can give moments to a compound with one d electron that really has none, as it does the metal SrVO₃, and VO₂, whose ions really pair.", "With a U, an order of the d orbitals can distort a crystal far more than it really does."], "caution": "Some of these results are doubtful; see the notes after them.", "structure": {"cell": {"a": 7.169, "b": 4.572, "c": 7.181, "beta": 118.55}, "sites": [["V", "2a", 0.0972, 0, 0.2326], ["V", "2a", 0.2281, 0.4839, 0.6229], ["V", "2a", 0.3676, 0.5142, 0.0828], ["O", "2a", 0.0349, 0.2057, 0.4062], ["O", "2a", 0.1191, 0.6891, 0.0314], ["O", "2a", 0.1665, 0.3004, 0.8236], ["O", "2a", 0.242, 0.7211, 0.4431], ["O", "2a", 0.2875, 0.2068, 0.2307], ["O", "2a", 0.4164, 0.7048, 0.887], ["O", "2a", 0.4603, 0.2123, 0.7105]], "relaxed_in": "r²SCAN+U (U = 1 eV on V)", "starting_structure": "a calculated one from the Open Quantum Materials Database"}, "values": {"sites": {"V1": {"Vzz_1e21_V_per_m2": -8.61, "asymmetry": 0.02, "Vzz_axis": "towards a neighbouring O", "isotope": "51V", "quadrupole_coupling_size_MHz": 10.8, "highest_NQR_line_MHz": 2.32}, "V2": {"Vzz_1e21_V_per_m2": -2.9, "asymmetry": 0.38, "Vzz_axis": "towards a neighbouring O", "isotope": "51V", "quadrupole_coupling_size_MHz": 3.65, "highest_NQR_line_MHz": 0.77}, "V3": {"Vzz_1e21_V_per_m2": -6.83, "asymmetry": 0.12, "Vzz_axis": "towards a neighbouring O", "isotope": "51V", "quadrupole_coupling_size_MHz": 8.59, "highest_NQR_line_MHz": 1.84}, "O1": {"Vzz_1e21_V_per_m2": -2.24, "asymmetry": 0.82, "isotope": "17O", "quadrupole_coupling_size_MHz": 1.39, "highest_NQR_line_MHz": 0.379}, "O2": {"Vzz_1e21_V_per_m2": -3.42, "asymmetry": 0.29, "isotope": "17O", "quadrupole_coupling_size_MHz": 2.12, "highest_NQR_line_MHz": 0.626}, "O3": {"Vzz_1e21_V_per_m2": 0.45, "asymmetry": 0.95, "isotope": "17O", "quadrupole_coupling_size_MHz": 0.277, "highest_NQR_line_MHz": 0.074}, "O4": {"Vzz_1e21_V_per_m2": 2.01, "asymmetry": 0.55, "isotope": "17O", "quadrupole_coupling_size_MHz": 1.24, "highest_NQR_line_MHz": 0.354}, "O5": {"Vzz_1e21_V_per_m2": -0.49, "asymmetry": 0.86, "isotope": "17O", "quadrupole_coupling_size_MHz": 0.302, "highest_NQR_line_MHz": 0.082}, "O6": {"Vzz_1e21_V_per_m2": 3.37, "asymmetry": 0.92, "isotope": "17O", "quadrupole_coupling_size_MHz": 2.09, "highest_NQR_line_MHz": 0.559}, "O7": {"Vzz_1e21_V_per_m2": -1.2, "asymmetry": 0.65, "isotope": "17O", "quadrupole_coupling_size_MHz": 0.743, "highest_NQR_line_MHz": 0.208}}}, "ground_state": {"method": "r²SCAN+U", "program": "dft", "energy_above_hull_meV_per_atom": 58, "magnetic_order": "ferromagnetic"}, "notes_on_the_results": {"notes": ["By Löwdin's projections, V1's d orbitals hold 3.12 electrons, and dxy + dx²−y² − (dxz + dyz)/2 − dz² is −0.16, with z along the axis of Vzz; V2's d orbitals hold 3.15 electrons, and dxy + dx²−y² − (dxz + dyz)/2 − dz² is +0.37, with z along the axis of Vzz; V3's d orbitals hold 3.12 electrons, and dxy + dx²−y² − (dxz + dyz)/2 − dz² is −0.09, with z along the axis of Vzz. These counts move charge from anions to cations, so they compare only between sites with like neighbours, and to about 0.03 electron. A positive imbalance makes Vzz more positive, but uneven p orbitals, which aren't counted, often outweigh it.", "Where the asymmetry is near 1, Vzz's sign and axis say little.", "The remaining notes are on the crystal's structure and ground state.", "The crystal's relaxation began in space group P6_3 with 20 atoms in the primitive cell, and didn't keep that symmetry.", "Another structure of this formula, one from the Materials Project in space group C2/c, lies 57 meV per atom below the crystal.", "The electrons with a U may settle in several states, and this is the lowest that a search found in this cell."]}, "run_times": {"this_property": ["r²SCAN+U single point with electric field gradients (20 atoms, 168 k-points, spin-polarised): 38 s on 16 vCPUs (Intel Xeon).", "r²SCAN+U single point (20 atoms, 168 k-points, spin-polarised): 49 s on 16 vCPUs (Intel Xeon).", "Together these used 23 vCPU-minutes."]}}